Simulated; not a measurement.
{"formula": "Pd2ZrAl", "space_group": "P4/mmm", "property": "plasma frequency and Fermi velocity", "method": {"name": "r²SCAN", "program": "The DFT code and BoltzTraP2 26.3.1", "known_error": "In our tests on 28 metals, its plasma frequencies missed the measured ones by 13% in the median and were mostly too high, most of all in the magnets Fe and FeSn, at 1.7 and 2.6 times the measured."}, "notes": ["BoltzTraP2 interpolated the bands from 4807 irreducible k-points. The sums over the Fermi surface are at 300 K, without spin–orbit coupling. The plasma frequency is Drude's, unscreened. All electrons are taken to have one mean free path λ, which isn't calculated. Correlations that make electrons heavier are left out.", "These are the figures of the magnetic order that is given, and can change much with that order."], "caution": "The crystal's structure or ground state is in some doubt; see the notes after the results.", "structure": {"cell": {"a": 3, "c": 7.155}, "sites": [["Pd", "2g", 0, 0, 0.2879], ["Zr", "1c", 0.5, 0.5, 0], ["Al", "1d", 0.5, 0.5, 0.5]], "relaxed_in": "r²SCAN", "starting_structure": "a calculated one from the Open Quantum Materials Database"}, "values": {"plasma_frequency_eV": 5.85, "rms_fermi_velocity_1e5_m_per_s": 6.61, "resistivity_times_mean_free_path_1e-16_ohm_m2": 10.1, "lowest_plasma_frequency_eV": 4.68, "highest_plasma_frequency_eV": 6.36, "resistivity_times_mean_free_path_along_best_axis_1e-16_ohm_m2": 8.24, "resistivity_times_mean_free_path_along_worst_axis_1e-16_ohm_m2": 18.0, "spin_polarisation_of_current_percent": 10}, "ground_state": {"method": "r²SCAN", "program": "dft", "energy_above_hull_meV_per_atom": 66, "magnetic_order": "ferromagnetic", "kind_of_order_is_decided_in_this_method": false}, "notes_on_the_results": {"notes": ["The plasma frequency is 6.36 eV in the ab plane and 4.68 along c, with a root mean square of 5.85.", "The resistivity times λ is 8.24 × 10⁻¹⁶ Ω m² in the ab plane and 18.0 along c, with a harmonic mean of 10.1.", "The mean plasma frequency is 4.33 eV for the majority spin and 3.93 eV for the minority spin, which add in squares. In these sums the two spins have 0.25 and 0.23 states per eV and atom, with root-mean-square velocities of 6.78 and 6.41 × 10⁵ m/s. With one relaxation time, the current's spin polarisation is 10%, in favour of the majority spin.", "The remaining notes are on the crystal's structure and ground state.", "The crystal lies 66 meV per atom above another structure of this formula, one from OQMD in space group P6_3/mmc.", "Another structure of this formula, one from the Materials Project in space group Fm-3m, lies 39 meV per atom below the crystal.", "The magnetic order is undecided, since the lowest states are too close to rank with confidence. DFT often gives a metal weak moments that the real one lacks, so this one's may not be real."]}, "run_times": {"this_property": ["r²SCAN single point with band energies, 14 runs (4 atoms, 3,468 k-points, spin-polarised): from 13 s (bands at 961 k-points) to 56 s (bands at 288 k-points) on 16 vCPUs (Intel Xeon), summing to 5.4 min.", "BoltzTraP2, band interpolation and Boltzmann transport, 4 runs (4 atoms, 10 bands): from 24 s (126 irreducible k-points) to 45 s (1,887 irreducible k-points) on 4 vCPUs (AMD EPYC), summing to 2.0 min.", "BoltzTraP2, band interpolation and Boltzmann transport (4 atoms, 10 bands, 4,807 irreducible k-points): 2.1 min on 32 vCPUs (AMD EPYC).", "Together these used 2.7 vCPU-hours."]}}